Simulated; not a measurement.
{"formula": "SrMgCu2Ge2", "space_group": "P-3m1", "property": "Bader charges", "method": {"name": "r²SCAN, with Bader's analysis of the density", "program": "our DFT code", "known_error": "In our tests on over 100 crystals, our DFT code's and VASP's mean charges of an element differed by 0.01 e in the median, and by about 0.3 e at most, in perchlorates, where our DFT code's match a calculation with all the electrons."}, "notes": ["A Bader charge is not an oxidation state: in a salt it's usually smaller, and in an alloy it also counts how the atoms share the space.", "Our own script averages the atoms' charges, and gives any maximum of the density on a bond between two like atoms of a non-metal or metalloid to those atoms.", "Electrons between the atoms, as in an electride, count as an atom's unless the density has a maximum there."], "structure": {"cell": {"a": 4.234, "c": 7.34}, "sites": [["Sr", "1a", 0, 0, 0], ["Mg", "1b", 0, 0, 0.5], ["Cu", "2d", "1/3", "2/3", 0.3353], ["Ge", "2d", "1/3", "2/3", 0.7095]], "relaxed_in": "r²SCAN", "starting_structure": "a calculated one from the Alexandria database"}, "values": {"mean_charges_e": {"Sr": 1.36, "Mg": 1.62, "Cu": -0.5, "Ge": -0.99}, "mean_basin_volumes_Å3": {"Sr": 19.7, "Mg": 5.7, "Cu": 18.2, "Ge": 26.1}}, "ground_state": {"method": "r²SCAN", "program": "our DFT code", "energy_above_hull_meV_per_atom": 46, "magnetic_order": "none"}, "run_times": {"this_property": ["Our DFT code, r²SCAN single point with Bader charges (6 atoms, 972 k-points): 20 s on 4 vCPUs (AMD EPYC)."]}}